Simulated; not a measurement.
{"defect": "a vacancy of O", "place": "7.6 Å from the electrode's outer plane at interface 1, in the amorphous SiO₂", "stack": "amorphous SiO₂ between TaN(001) electrodes with 4.0 more O per nm²", "series": ["A vacancy of O, in a stack of amorphous SiO₂ between TaN(001) electrodes with 4.0 more O per nm², by its depth"], "model": "The clean cell has 281 atoms and an area of 126 Å², with sides of 11.2 and 11.2 Å. It repeats the electrode and the oxide with no vacuum, so it's a shorted capacitor with two interfaces, whose outer planes of metal are 19.9 Å apart. The electrode is 5 atomic planes of stoichiometric rock-salt TaN(001). It has r²SCAN's lattice. The oxide has 5 O atoms beyond its formula for each interface. The learned potential PET-MAD melted the oxide and cooled it over 19 ps to its bulk's density, with springs that kept the electrode whole, the silica fully bonded and the layers from mixing. r²SCAN took the lowest of 3 such stacks, tried 28 local disturbances on it (none of the last round lowered it by over 0.06 eV), and relaxed its atoms and period. It is one model, and a real interface has many structures. A barrier comes from a straight line through the oxide's inner potentials, extended towards the metal, though in a glass they can bend. ", "method": "Plane-wave PAW DFT, with waves that fade out about a cutoff of 510 eV and end at 561, a shifted 2×2×1 k-mesh and 0.2 eV of Gaussian smearing, extrapolated to none. The meta-GGA r²SCAN and the screened hybrid HSE06 each relaxed all the atoms, and the meta-GGA LAK is a single point on r²SCAN's structures. Each functional's last run had a search for lower electronic states, and a free spin unless a note says otherwise. A hybrid gives the oxide the widest gap of these, and is the least suited to the metal. The learned potential PET-MAD relaxed 15 starts at this site. r²SCAN relaxed 4 of the resulting forms and the unrelaxed site, and then the lowest with its ions moved as for a higher and a lower charge. HSE06 began from r²SCAN's lowest, from any near rival of another charge, from the unrelaxed site, and with those moves if a level lay near the Fermi level. Before r²SCAN's lowest form was chosen, another learned potential relaxed 64 distortions of the best so far, which gave no new form to try. The lattice is the clean stack's. Every formation energy includes r²SCAN's step to a 4×4×1 mesh, which is +0.00 eV. The oxide's band edges are its bulk's in the same functional, lined up by the potential at its inner atoms. A glass's lie in the tails of its bands. The cell is neutral, so any charge on the defect comes from the electrodes, whose Fermi level sets it. Every value is for this cell's 8.0 × 10¹³ defects per cm², with no correction to a lone defect. Inside the oxide that density favours smaller charges, lowers a positive defect's levels and raises a negative one's. No value has vibrations or temperature.", "known_errors": "Against 10 measured barriers for electrons, in stacks with stoichiometric interfaces, HSE06 was 1.34 eV off on average (42% of their size), mostly too low. That failed our check, as it did no better between like cases than predicting no change. Against 8 measured barriers for electrons, in stacks with oxidised interfaces, HSE06 was 0.80 eV off on average (25% of their size), mostly too low. That failed our check, as it did no better between like cases than predicting no change. A defect's shift of the barrier had the measured sign in 9 of 9 cases in HSE06, as a median over sites, though 7 of those medians were under 0.1 eV. No formation energy or size of a shift was checked. Where this model's barriers differ from a real gate's, a defect inside the oxide can take another charge there, and its energy differs by about its charge times that. In r²SCAN, doubling the cell's area (at one k-point) lowered the formation energies of charged defects inside the oxide by 0.07 to 0.21 eV in HfO₂ (four cases, averaging 3.5% of their mean size) and by 0.4 to 0.5 eV in SiO₂ (three, 23%). It moved two in amorphous Al₂O₃ by −0.1 and +0.7 eV, the second of which had rebuilt the small cell's glass, and two at an interface by up to 0.06 eV. A harder search, from other random starts, agreed within 0.02 eV in 22 of 23 sampled cases, and lowered one O vacancy in a glass by 1.4 eV (23%). Both used only PET-MAD. Further starts from another learned potential lowered 5 of 50 cases by over 0.1 eV, by a median of 0.4 eV (19%) and up to 4.8, and the method says whether this case had those. No search annealed, so a lower form can still be missed, above all in a glass.", "notes": ["In the scavenging energy for a vacancy of N, the O ended 1.8 Å from that site, in a void beside it. "], "conventions": "A formation energy exchanges atoms with O₂ molecules. Edges and peaks count from the Fermi level, and the near atoms' places from the defect, with z rising through the oxide from interface 1 to 2. The barrier runs from the Fermi level to the oxide's conduction edge, and HSE06's is for its own relaxed stack. The bands' shift fades towards a far electrode because the two are shorted. A peak is one in the density of Kohn–Sham states on the oxide's atoms near the defect, between −5 and +2.8 eV, and isn't a charge transition level. An orbital of both spins that lay wholly on those atoms would count as two states. The defect's charge state counts from the clean site, and is inferred from the count of electrons, the spin and the electrode's gain of Bader electrons, where those agree. Other charge states are given if they were found within 0.7 eV in r²SCAN, or 0.35 in HSE06. The electrode's gain is a tenth to four fifths of the charge, since the oxide's polarisation offsets part of it, and its outer layer can take part. The energy of moving this site's O atom elsewhere is the vacancy's formation energy plus that of the O in its new place, in a separate cell with r²SCAN's structure, so the two don't interact. A negative scavenging energy means that the electrode's interior would take it. An O that is added at the interface often takes another's site and pushes that one along it or into the oxide, so its energy depends on this model's structure.", "the_site_in_the_clean_stack_in_r²SCAN": [{"atom": "O204", "bonds_angstrom": ["Si 1.61", "Si 1.66"], "bader_charge": -1.67}], "formation_energy_eV": {"HSE06": 5.92, "LAK": 6.12, "r²SCAN": 6.1}, "inferred_charge_state": {"HSE06": "0", "LAK": "0", "r²SCAN": "0"}, "scavenging_energies_eV": {"between the electrode's inner atoms": {"HSE06": 5.21, "LAK": 3.96, "r²SCAN": 4.68}, "in a void beside a vacancy of N that the electrode already has": {"HSE06": 4.89, "LAK": 4.28, "r²SCAN": 4.57}}, "moving_its_O_to_the_nearer_interface_eV": {"HSE06": 2.55, "LAK": 2.25, "r²SCAN": 2.4}, "electron_barrier_of_the_clean_interface_eV": {"HSE06": 3.38, "LAK": 2.73, "r²SCAN": 3.01}, "agreement_of_the_functionals": {"formation_energy": "the same sign in all, with a spread of 0.20 eV, or 3% of its mean size"}, "relaxed_structure": {"HSE06": {"bonds_angstrom": {"Si144": {"O201": 1.68, "O167": 1.69, "O178": 1.7, "Si141": 2.56}, "Si141": {"O179": 1.6, "O242": 1.62, "O251": 1.67, "Si144": 2.56}}, "distances_across_the_vacancy_angstrom": {"Si144–Si141": {"now": 2.56, "clean": 3.04}}, "new_bonds_between_host_atoms_angstrom": {"Si141–Si144": 2.56}, "largest_move_of_a_host_atom_angstrom": {"within 5 Å": 0.71, "beyond": 0.72}, "near_atoms_angstrom": {"Si141": [-0.43, -1.26, 0.19], "Si144": [1.3, 0.49, -0.51], "O179": [0.36, -1.43, 1.57], "O242": [0.18, -2.35, -0.85], "O251": [-2.05, -1.58, 0.36], "O167": [2.28, 1.26, 0.63], "O201": [1.28, 1.63, -1.75], "O178": [2.46, -0.36, -1.4], "O241": [0.85, 1.32, 2.98], "O256": [0.46, -1.28, -3.29], "Si203": [0.13, -2.62, -2.43], "Si188": [2.78, 1.06, -2.19], "Si135": [0.76, -2.2, 2.92], "O262": [0.16, 3.59, 1.33], "Si153": [0.82, 2.91, 2.66], "O189": [-3.75, 1.56, 0.16], "O217": [-1.29, 0.44, -3.83]}}, "r²SCAN": {"bonds_angstrom": {"Si144": {"O201": 1.69, "O167": 1.7, "O178": 1.7, "Si141": 2.56}, "Si141": {"O179": 1.6, "O242": 1.62, "O251": 1.67, "Si144": 2.56}}, "distances_across_the_vacancy_angstrom": {"Si144–Si141": {"now": 2.56, "clean": 3.05}}, "new_bonds_between_host_atoms_angstrom": {"Si141–Si144": 2.56}, "largest_move_of_a_host_atom_angstrom": {"within 5 Å": 0.78, "beyond": 0.79}}}, "electrons": {"HSE06": {"oxide_edges_nearest_the_defect_in_the_clean_stack_eV": {"valence": -4.12, "conduction": 3.35}, "those_edges_as_the_layer_of_defects_shifts_them_eV": {"valence": -4.12, "conduction": 3.35}, "peaks_that_it_adds_in_that_gap": [{"eV": -3.45, "state": "filled", "states_on_the_near_atoms": 1.9, "mostly_on": ["Si144", "Si141"]}, {"eV": 2.63, "state": "empty", "states_on_the_near_atoms": 1.7, "mostly_on": ["Si141", "Si144", "O251"]}], "bader_electrons_gained_by_the_electrode": 0.01, "bader_charges": {"Si144": 2.31, "Si141": 2.68}, "their_changes_from_the_clean_stack": {"Si144": -0.99, "Si141": -0.66}, "spin_on_the_near_atoms_muB": 0.0, "shift_of_the_oxide's_bands_eV_by_distance_from_that_interface": {"4 Å": 0.0, "7 Å": 0.0, "10 Å": -0.03, "13 Å": 0.0, "16 Å": -0.01}}, "LAK": {"oxide_edges_nearest_the_defect_in_the_clean_stack_eV": {"valence": -3.51, "conduction": 2.71}, "those_edges_as_the_layer_of_defects_shifts_them_eV": {"valence": -3.51, "conduction": 2.7}, "peaks_that_it_adds_in_that_gap": [{"eV": -2.9, "state": "filled", "states_on_the_near_atoms": 1.4, "mostly_on": ["Si144", "Si141", "O178", "O179"]}, {"eV": 2.19, "state": "empty", "states_on_the_near_atoms": 1.7, "mostly_on": ["Si141", "Si144", "O251"]}], "bader_electrons_gained_by_the_electrode": 0.01, "bader_charges": {"Si144": 2.33, "Si141": 2.71}, "their_changes_from_the_clean_stack": {"Si144": -1.01, "Si141": -0.68}, "spin_on_the_near_atoms_muB": 0.0, "shift_of_the_oxide's_bands_eV_by_distance_from_that_interface": {"4 Å": 0.0, "7 Å": 0.0, "10 Å": -0.03, "13 Å": 0.01, "16 Å": 0.0}}, "r²SCAN": {"oxide_edges_nearest_the_defect_in_the_clean_stack_eV": {"valence": -3.37, "conduction": 2.99}, "those_edges_as_the_layer_of_defects_shifts_them_eV": {"valence": -3.38, "conduction": 2.99}, "peaks_that_it_adds_in_that_gap": [{"eV": -2.79, "state": "filled", "states_on_the_near_atoms": 1.8, "mostly_on": ["Si144", "Si141", "O179", "O242"]}, {"eV": 2.22, "state": "empty", "states_on_the_near_atoms": 1.7, "mostly_on": ["Si141", "Si144", "O251"]}], "bader_electrons_gained_by_the_electrode": 0.01, "bader_charges": {"Si144": 2.32, "Si141": 2.68}, "their_changes_from_the_clean_stack": {"Si144": -1.0, "Si141": -0.68}, "spin_on_the_near_atoms_muB": 0.0, "shift_of_the_oxide's_bands_eV_by_distance_from_that_interface": {"4 Å": 0.0, "7 Å": 0.0, "10 Å": -0.03, "13 Å": 0.0, "16 Å": -0.01}}}, "run_times": ["search of the defect's forms with the learned potential PET-MAD, 5 runs (280 to 282 atoms): 173 to 594 s each on 16 vCPUs (AMD EPYC, Intel Xeon).", "relaxation with r²SCAN, 24 runs (280 to 282 atoms): 135 to 1,531 s each on 16 vCPUs (AMD EPYC, Intel Xeon).", "single point with r²SCAN, 12 runs (280 to 282 atoms): 289 to 1,458 s each on 32 vCPUs (AMD EPYC, Intel Xeon).", "relaxation with r²SCAN, 7 runs (280 atoms): 557 to 955 s each on 32 vCPUs (AMD EPYC).", "relaxations with a learned potential, and not DFT, 5 runs (280 to 282 atoms): 12 to 16 s each on one shared H100.", "single point with HSE06, 6 runs (280 to 282 atoms): 190 to 238 s each on one H200.", "relaxation with HSE06, 4 runs (280 to 281 atoms): 48 to 91 s each on one H200.", "single point with LAK, 6 runs (280 to 282 atoms): 858 to 1,720 s each on 32 vCPUs (AMD EPYC, Intel Xeon).", "survey of an interstitial's places with the learned potential PET-MAD, 2 runs (282 atoms): 167 to 201 s each on 16 vCPUs (AMD EPYC).", "single point with PBEsol, 5 runs (280 to 282 atoms): 390 to 928 s each on 32 vCPUs (AMD EPYC).", "single point with HSE06 (281 atoms): 249 s on one H100."]}